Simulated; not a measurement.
{"formula": "Li2PtAl", "space_group": "F-43m", "property": "Bader charges", "method": {"name": "r²SCAN, with Bader's analysis of the density", "program": "our DFT code", "known_error": "In our tests on over 100 crystals, our DFT code's and VASP's mean charges of an element differed by 0.01 e in the median, and by about 0.3 e at most, in perchlorates, where our DFT code's match a calculation with all the electrons."}, "notes": ["A Bader charge is not an oxidation state: in a salt it's usually smaller, and in an alloy it also counts how the atoms share the space.", "Our own script averages the atoms' charges, and gives any maximum of the density on a bond between two like atoms of a non-metal or metalloid to those atoms.", "Electrons between the atoms, as in an electride, count as an atom's unless the density has a maximum there.", "The values leave out spin–orbit coupling."], "structure": {"cell": {"a": 6.012}, "sites": [["Li", "4a", 0, 0, 0], ["Li", "4c", 0.25, 0.25, 0.25], ["Pt", "4b", 0.5, 0.5, 0.5], ["Al", "4d", 0.75, 0.75, 0.75]], "relaxed_in": "r²SCAN", "starting_structure": "a measured one from the Crystallography Open Database"}, "values": {"mean_charges_e": {"Li": 0.84, "Pt": -3.15, "Al": 1.47}, "mean_basin_volumes_Å3": {"Li": 3.2, "Pt": 37.9, "Al": 9.9}}, "ground_state": {"method": "r²SCAN", "program": "our DFT code", "energy_above_hull_meV_per_atom": 0, "magnetic_order": "none"}, "run_times": {"this_property": ["Our DFT code, r²SCAN single point with Bader charges (4 atoms, 16×16×16 k-mesh): 8 s on 4 vCPUs (AMD EPYC)."]}}